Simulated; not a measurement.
{"formula": "Ba2ZnMoN4", "space_group": "Pmmn", "property": "dielectric response", "method": {"name": "r²SCAN perturbation theory, at 0 K", "program": "dft", "known_error": "In our tests against measurements, in r²SCAN, electronic permittivities over 5, in transition metals' compounds, were typically 16% too high (12 crystals), and static ones under 20 in those compounds were 13% off (10, mostly measured at room temperature)."}, "notes": ["In our tests on crystals that have gaps under 1.5 eV and no Pb or Bi, the electronic permittivity was up to 40% off.", "The indices and the reflectance, at normal incidence, hold well below the gap and above the vibrations, and the polarisability is by Clausius and Mossotti's relation. A single permittivity is a mean over directions, and the single index and the reflectance follow from the mean electronic permittivity. The principal indices are listed lowest first, and the birefringence is their spread.", "Tensors have x along a and y in the plane of a and b, and a Born tensor is that of the atom at its site's listed position, with a row for each direction of the field. An element's sites are numbered in the structure's order.", "The listed frequencies are harmonic, at Γ and transverse, with each degenerate set given once. Stability away from Γ wasn't calculated.", "The remaining notes are on the crystal's structure and ground state.", "The gap in r²SCAN is typically 20 to 30% too narrow, by our tests."], "caution": "Some of these results are doubtful; see the notes after them.", "values": {"static_permittivity": 16.1, "electronic_permittivity": 5.98, "ionic_permittivity": 10.2, "refractive_index": 2.44, "principal_refractive_indices": [2.321, 2.46, 2.547], "birefringence": 0.226, "reflectance_below_the_gap": 0.176, "electronic_polarisability_Å3_per_formula_unit": 20.7, "static_permittivity_tensor": [[18.4, 0, 0], [0, 18.6, 0], [0, 0, 11.3]], "electronic_permittivity_tensor": [[6.05, 0, 0], [0, 6.49, 0], [0, 0, 5.39]], "born_charges_e": [{"site": "Ba", "mean": 2.66, "tensor": [[2.84, 0, 0], [0, 2.14, -0.19], [0, 0.18, 3.01]]}, {"site": "Zn", "mean": 2.38, "tensor": [[2.38, 0, 0], [0, 3.24, 0], [0, 0, 1.51]]}, {"site": "Mo", "mean": 3.23, "tensor": [[3.31, 0, 0], [0, 4.17, 0], [0, 0, 2.21]]}, {"site": "N1", "mean": -2.89, "tensor": [[-1.79, 0, 0], [0, -4.2, 1.58], [0, 0.75, -2.67]]}, {"site": "N2", "mean": -2.58, "tensor": [[-3.9, 0, 1.15], [0, -1.64, 0], [0.68, 0, -2.2]]}], "infrared_active_frequencies_cm-1": [87, 121, 122, 147, 159, 168, 181, 211, 211, 305, 339, 382, 413, 453, 622, 745, 763, 913], "permittivity_that_each_adds": [0.12, 1.85, 0.01, 0.0, 0.56, 2.91, 0.41, 1.16, 0.81, 0.06, 0.29, 0.1, 0.4, 0.0, 0.85, 0.18, 0.42, 0.03], "other_optical_frequencies_cm-1": [78, 81, 87, 87, 107, 109, 119, 125, 151, 161, 178, 200, 216, 221, 233, 244, 290, 333, 348, 382, 388, 422, 424, 663, 705, 748, 900], "highest_polar_longitudinal_frequency_cm-1": 924}, "structure": {"origin_choice": 2, "cell": {"a": 6, "b": 7.089, "c": 6.535}, "sites": [["Ba", "4e", 0.25, 0.5018, 0.2431], ["Zn", "2a", 0.25, 0.25, 0.6925], ["Mo", "2b", 0.25, 0.75, 0.6832], ["N", "4e", 0.25, 0.5206, 0.8311], ["N", "4f", 0.5054, 0.25, 0.4866]], "relaxed_in": "r²SCAN", "starting_structure": "a calculated one from the Alexandria database"}, "ground_state": {"method": "r²SCAN", "program": "dft", "energy_above_hull_meV_per_atom": 23, "magnetic_order": "none"}, "notes_on_the_results": {"notes": ["The k-mesh may be coarse for the vibrations. It wasn't refined further, since a small error in their forces would change the static permittivity by under 4%.", "The least direct gap is only 1.45 eV in r²SCAN, whose gaps are usually too narrow, so the electronic permittivity and the figures that grow with it may be too large. In our tests r²SCAN's ε∞ was 7% above measurement in GaAs, but 29% in Cu₂O, whose band edge has d states.", "Of the 10.2 that the ions add to the mean permittivity, 2.91 comes from the vibration at 168 cm⁻¹ (kinetic energy 37% Zn, 35% Mo and 20% N), 1.85 from that at 121 cm⁻¹ (36% Ba, 34% N, 15% Mo and 14% Zn) and 1.16 from that at 211 cm⁻¹ (68% Zn, 16% N and 16% Mo). The lowest vibration that adds 0.1 or more is at 87 cm⁻¹ (96% Ba), and adds 0.12. The polar vibrations' mean frequency, weighted by what each adds and taken over inverse squares, is 174 cm⁻¹.", "The lowest optical vibration's kinetic energy is 99% Ba, and the highest one's 97% N.", "The structure's symmetry forbids piezoelectricity."]}, "run_times": {"this_property": ["r²SCAN DFPT Γ-point phonons, permittivity and Born charges with their ground state (16 atoms, 96 k-points, further k-points of its own for the field's response): 55 s on 16 vCPUs (Intel Xeon)."]}}